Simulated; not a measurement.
{"formula": "Li2HfO3", "space_group": "C2/c", "property": "Seebeck coefficient against doping and temperature", "of": {"carriers": "holes"}, "method": {"name": "Boltzmann equation at a constant relaxation time, on HSE06's bands with spin–orbit coupling, as our own script fitted them to its levels and r²SCAN's", "program": "The DFT code and BoltzTraP2 26.3.1", "known_error": "In our only tests with gaps over 1 eV in r²SCAN, on three oxides and TiCoSb, whose gaps reach 2.2 eV, it fell short of all 14 measured coefficients, typically by a third."}, "notes": ["BoltzTraP2 interpolated the bands from 332 k-points that symmetry leaves distinct, and misses further points near the edges by about 2 meV.", "Each mass is that of one parabolic band with as many holes and the same conductivity or Seebeck coefficient.", "The values without an axis are for grains of all orientations side by side. In so low a symmetry the axes are the conductivity's principal ones, which are found anew at each doping and temperature.", "While one sign of carrier conducts, the coefficient depends on how the relaxation time changes with energy, and not on its length. The second set of values has scattering in proportion to the density of states, which in doped crystals missed measurements by more, nearly always falling short, and sometimes had the wrong sign.", "Doping only moves the Fermi level in the static crystal's bands, which is crude at 10²¹ per cm³. Phonon drag and polarons are left out, and whether the crystal can be so doped or so heated isn't calculated.", "The remaining notes are on the crystal's structure and ground state.", "The gap in r²SCAN is typically 20 to 30% too narrow, by our tests."], "caution": "Some of these results are doubtful; see the notes after them.", "structure": {"cell": {"a": 5.363, "b": 8.967, "c": 5.359, "beta": 112.29}, "sites": [["Li", "4e", 0, 0.2407, 0.25], ["Li", "4e", 0, 0.9249, 0.25], ["Hf", "4e", 0, 0.5913, 0.25], ["O", "4c", 0.25, 0.25, 0], ["O", "8f", 0.2298, 0.4243, 0.5135]], "relaxed_in": "r²SCAN", "starting_structure": "a calculated one from the Materials Cloud three-dimensional crystals database, as copied in the data set Massive Atomic Diversity"}, "values": {"net_doping_per_cm3": [1e+18, 1e+19, 1e+20, 1e+21], "seebeck_coefficient_microvolt_per_K": {"300 K": [580, 385, 211, 121], "600 K": [754, 556, 364, 201], "900 K": [835, 636, 440, 253]}, "seebeck_coefficient_with_scattering_by_density_of_states_microvolt_per_K": {"300 K": [483, 287, 110, 21], "600 K": [615, 417, 226, 74], "900 K": [704, 506, 310, 134]}, "seebeck_coefficient_by_axis_microvolt_per_K": {"best conducting": {"300 K": [558, 362, 185, 123], "600 K": [735, 538, 351, 214], "900 K": [842, 644, 448, 262]}, "second": {"300 K": [608, 413, 239, 112], "600 K": [769, 571, 373, 183], "900 K": [819, 621, 424, 236]}, "third": {"300 K": [606, 410, 236, 128], "600 K": [766, 568, 374, 200], "900 K": [842, 644, 446, 258]}}, "conductivity_over_relaxation_time_1e18_per_ohm_m_s": {"300 K": [0.015, 0.15, 1.4, 11], "600 K": [0.011, 0.11, 1.0, 9.1], "900 K": [0.008, 0.08, 0.79, 7.4]}, "conductivity_over_relaxation_time_by_axis_1e18_per_ohm_m_s": {"best conducting": {"300 K": [0.025, 0.24, 2.1, 13], "600 K": [0.014, 0.14, 1.3, 12], "900 K": [0.01, 0.1, 1.0, 9.7]}, "second": {"300 K": [0.012, 0.12, 1.1, 11], "600 K": [0.01, 0.1, 1.0, 8.5], "900 K": [0.0076, 0.075, 0.74, 6.6]}, "third": {"300 K": [0.0094, 0.093, 0.9, 8.8], "600 K": [0.0077, 0.077, 0.77, 7.1], "900 K": [0.0061, 0.061, 0.61, 5.7]}}, "fermi_level_below_the_valence_band_top_eV": {"300 K": [-0.11, -0.05, 0.02, 0.13], "600 K": [-0.3, -0.18, -0.06, 0.08], "900 K": [-0.53, -0.35, -0.17, 0.02]}, "conductivity_mass_in_electron_masses": {"300 K": [1.9, 1.9, 2.1, 2.7], "600 K": [2.7, 2.7, 2.7, 3.1], "900 K": [3.5, 3.5, 3.6, 3.8]}, "seebeck_mass_in_electron_masses": {"300 K": [2.0, 2.0, 2.3, 4.6], "600 K": [3.8, 3.8, 3.9, 4.8], "900 K": [4.7, 4.7, 4.7, 5.0]}, "highest_power_factor_over_relaxation_time_1e10_W_per_m_K2_s": {"300 K": 16, "600 K": 37, "900 K": 47}, "doping_at_that_power_factor_per_cm3": {"300 K": 1e+21, "600 K": 1e+21, "900 K": 1e+21}, "seebeck_coefficient_at_that_power_factor_microvolt_per_K": {"300 K": 121, "600 K": 201, "900 K": 253}, "gap_of_these_bands_eV": 5.99}, "ground_state": {"method": "r²SCAN", "program": "dft", "energy_above_hull_meV_per_atom": 0, "magnetic_order": "none"}, "notes_on_the_results": {"notes": ["The bands are r²SCAN's, corrected by a fit to HSE06's own levels at 49 k-points. Near the edges the fit misses a point that is left out of it by about 3 meV, on average.", "The bands have a gap of 5.99 eV, against a gap of 4.91 eV in r²SCAN with spin–orbit coupling.", "Within 0.3 eV of their top, the valence bands have maxima at Γ (one valley), at the zone-boundary point k = (0, 1, 0) (one valley, 0.11 eV lower), at Γ (one valley, 0.12 eV lower), at Γ (one valley, 0.24 eV lower) and further off at other points. Here k is in the reciprocal axes of the conventional cell. Valleys with a barrier of under 15 meV between them count as one.", "The highest power factor is sought among the dopings of 10¹⁷ to 10²¹ per cm³ that give the coefficient the carriers' own sign, and leave the Fermi level within 0.5 eV of the gap. At 300, 600 and 900 K it is still rising at one of those limits."]}, "run_times": {"this_property": ["r²SCAN+SOC single point with band energies, 6 runs (12 atoms, 84 k-points): from 7 s (bands at 5 k-points) to 19 s (bands at 126 k-points) on 16 vCPUs (Intel Xeon), summing to 81 s.", "Gaussian-process model of a hybrid's correction to the bands, 3 runs: 1 to 2 s each on 4 vCPUs (AMD EPYC), summing to 5 s.", "HSE06+SOC single point with band energies, 2 runs (12 atoms, 36 k-points, light settings): 52 s (bands at 15 k-points) and 74 s (bands at 19 k-points) on 16 vCPUs (Intel Xeon).", "BoltzTraP2, band interpolation and Boltzmann transport (12 atoms, 10 bands, 332 irreducible k-points): 11 s on 4 vCPUs (AMD EPYC).", "BoltzTraP2, band interpolation and search for valleys (12 atoms, 10 bands, 332 irreducible k-points): 6 s on 4 vCPUs (AMD EPYC).", "Together these used 57 vCPU-minutes."]}}